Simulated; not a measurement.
{"step": "CH2ICO* + O* → CHICO* + OH*", "face": "Ru(0001)", "about": "Part of a network of reactions for the thermal atomic layer deposition of Ru on itself. The slab was cut from the crystal at rev-vdW-DF2's lattice (a = 2.711, c = 4.276 Å), and is 6.4 Å thick, with its lowest 50% of atoms held. In rev-vdW-DF2's tests of this slab with Cl, CO and an adatom, a finer k-mesh than the energies' moved an energy of adsorption by up to 0.01 eV (0.5%), a wider cell (where the site was the same) by 0.01 eV (0.6%), and more held layers by 0.07 eV (3.3%), where the percentages are of those energies' mean size.", "method": "Plane-wave PAW DFT in our DFT code. rev-vdW-DF2 made the structures and vibrations, from starts that learned potentials proposed, and r²SCAN+rVV10, optB88-vdW and RPBE are single points on those structures. optB88-vdW is close kin to rev-vdW-DF2, so their agreement shows little, and RPBE has no dispersion, so it binds large fragments too weakly. A star marks what is adsorbed. Each fragment is alone in its cell on a clean face, where a film that grows is crowded and rough. Energies are electronic, with no zero-point energy unless they say so. The slab is Ru64, with its lowest 32 atoms held, in a cell of 1.02 nm² by 25 Å, with a dipole correction. Its k-mesh is 2×2 shifted for structures and 3×3 shifted for energies, which are extrapolated from a Gaussian smearing of 0.2 eV. Each energy had a search for lower electronic states. rev-vdW-DF2's also tested for a magnet, and the other methods have spin only where it found one. Wavenumbers are with the slab held still, so by the reduced mass the stretch of a bond to one of its atoms is too low, by up to about half where that atom is much the lighter. Reactants and products are each at their lowest found, and apart, from runs that aren't among those timed here. Atoms count as bonded within 1.22 times the sum of their covalent radii plus 0.1 Å, and hollows of different stacking aren't told apart.", "search": "The learned potential PET-MAD began 18 scans and 40 guesses with the bonds half made, and refined the lowest, which it also tried at 24 other places. Another learned potential climbed from 32 copies of the lowest tops. DFT tried 2 of the lowest paths, and a lower one may exist. Moves between sites and conformers are taken to be faster than the step. One calculator jumped between all these structures, which is the likely cause of any warning on its trajectory's energy.", "known_errors": ["Against 15 barriers of small molecules on Ru, Rh, Ir and NiAl, derived from measurements (three are those of functionals that match molecular beams, one of them RPBE), the mean absolute error was 0.41 eV (46% of the mean size) in rev-vdW-DF2, 0.50 (55%) in r²SCAN+rVV10, 0.35 (39%) in optB88-vdW and 0.16 (18%) in RPBE. On average rev-vdW-DF2 put the 7 from the gas 0.56 eV (77%) too low, the 5 splittings on the surface 0.29 eV (31%) too low and the 3 recombinations 0.28 eV (22%) too high. In rev-vdW-DF2, 29 differences between them of over 0.2 eV (0.87 on average) were 58% off, and 86% had the right sign. So rev-vdW-DF2 missed our pass mark (0.2 eV and 25%, with differences under 50% off and 85% right in sign). RPBE met it. Trends between faces are barely tested. No measured case had a halogen, a precursor or a large ligand, or was on Mo or a silicide.", "A random 162 steps were searched again on PET-MAD alone, about three times as hard and from another seed. In rev-vdW-DF2 its top was over 0.1 eV lower (about 14% of a typical barrier) in 24, and that much higher in 11. Only 10 of the lower ones were converged saddles that lead to the products, and those were at most 0.5 eV lower.", "As a test of the program alone, VASP made r²SCAN+rVV10 single points on the same structures for 1099 steps of smaller fragments without spin. Its barriers differed from our DFT code's by a mean 0.004 eV (0.6% of their mean size), and by at most 0.03."], "outcome": "The top is a saddle that was converged on DFT's forces, with a negative curvature along its mode. DFT relaxations from its two sides gave the structures before and after it. Those could stop at 0.05 eV/Å, so either may be a shelf and no true minimum.", "rates": {"about": "By transition-state theory, at kT/h over the highest in free energy of the top and the two sides, with no tunnelling, diffusion or count of equivalent paths. Where two fragments meet, a constant is per site, and is to be multiplied by both coverages. The adsorbate's atoms vibrate harmonically on a rigid slab, with imaginary modes and those under 50 cm⁻¹ raised to that, which understates the entropy of what is loosely bound.", "°C": [200, 300, 400], "backward": {"rev-vdW-DF2_zero_point_change_to_the_top_eV": -0.07, "rev-vdW-DF2_prefactor_over_the_top_at_300_°C_per_s": "6.1e+12", "log10_rate_constant_per_s": {"rev-vdW-DF2": [-5.4, -2.2, 0.0], "r²SCAN+rVV10": [-7.4, -3.9, -1.5], "optB88-vdW": [-3.7, -0.9, 1.2], "RPBE": [0.1, 2.3, 3.9], "range": [7.5, 6.2, 5.4], "range_without_RPBE": [3.7, 3.0, 2.7]}}}, "in_rev-vdW-DF2": {"apart": {"O*": "O to 3 Ru", "OH*": "O to 3 Ru", "CHICO*": "O to 1 Ru; C to 3 Ru; C to 1 Ru; I to 2 Ru"}, "along_the_path": {"before": {"eV_against_the_top_on_the_structures_mesh": -1.16, "parting_C3–H4_Å": 1.1, "forming_H4–O7_Å": 2.94, "bonded": "O to 1 Ru; C to 1 Ru; O to 3 Ru"}, "top": {"eV_against_the_top_on_the_structures_mesh": 0.0, "parting_C3–H4_Å": 1.6, "forming_H4–O7_Å": 1.1, "bonded": "O to 1 Ru; C to 1 Ru; O to 3 Ru"}, "after": {"eV_against_the_top_on_the_structures_mesh": -0.04, "parting_C3–H4_Å": 2.29, "forming_H4–O7_Å": 0.99, "bonded": "O to 1 Ru; C to 1 Ru; O to 3 Ru"}}, "at_the_top": {"bonds_to_the_slab_Å": {"O1–Ru(s)": [2.07], "C2–Ru(s)": [2.08], "O7–Ru(s)": [2.09, 2.11, 2.23]}, "own_bonds_Å": {"O1–C2": 1.3, "C2–C3": 1.4, "C3–H5": 1.09, "C3–I6": 2.12, "H4–O7": 1.1}, "bader_charge_e": -1.17, "bader_charges_e": {"O1": -1.04, "C2": 0.51, "C3": -0.33, "H4": 0.5, "H5": 0.08, "I6": 0.11, "O7": -1.0}, "work_function_eV": {"clean": 5.3, "with_it": 5.49}, "d_band_centre_of_the_bonded_atoms_when_clean_eV": -1.46, "largest_move_of_a_slab_atom_Å": 0.07, "wavenumbers_cm-1": "467i 24 34 97 120 190 197 278 400 437 465 532 612 724 852 1020 1059 1163 1297 1574 3086", "structure_Å": "O1 0.00 0.00 2.02; C2 0.49 -1.20 1.95; C3 0.37 -2.13 2.99; H4 -0.85 -2.90 2.29; H5 1.04 -2.99 3.03; I6 -0.34 -1.51 4.88; O7 -1.46 -3.31 1.48; Ru(s) -0.21 0.56 0.04; Ru(s) 1.15 -1.77 0.07; Ru(s) -0.22 -4.15 0.02; Ru(s) -1.60 -1.82 -0.01; Ru(s) -2.95 -4.15 0.04"}}, "notes": ["CH2ICO* has no energy, as it relaxed to CH2CO* + I*."], "run_times": ["a search for a fragment's poses with the learned potential PET-MAD (70 atoms): 626 s on 16 vCPUs (AMD EPYC).", "a search for a step's saddles with the learned potential PET-MAD (71 atoms): 511 s on 16 vCPUs (AMD EPYC).", "rev-vdW-DF2 search for a saddle and its ends in our DFT code, with the learned potential PET-MAD choosing the steps (71 atoms): 483 s on 16 vCPUs (AMD EPYC).", "rev-vdW-DF2 relaxation of a slab in our DFT code (64 atoms): 29 s on 16 vCPUs (AMD EPYC).", "rev-vdW-DF2 single point on a slab in our DFT code, with a search for lower electronic states, 3 runs (64 to 71 atoms): 18 to 327 s each on 16 vCPUs (AMD EPYC).", "r²SCAN+rVV10 single point on a slab in our DFT code, with a search for lower electronic states, 2 runs (64 to 71 atoms): 115 to 157 s each on 16 vCPUs (AMD EPYC).", "optB88-vdW single point on a slab in our DFT code, with a search for lower electronic states, 2 runs (64 to 71 atoms): 35 to 104 s each on 16 vCPUs (AMD EPYC, Intel Xeon).", "RPBE single point on a slab in our DFT code, with a search for lower electronic states, 2 runs (64 to 71 atoms): 31 to 178 s each on 16 vCPUs (AMD EPYC, Intel Xeon).", "searches for saddles and their ends with a learned potential, and not DFT (71 atoms): 7 s on one shared H100.", "rev-vdW-DF2 force constants of an adsorbate by finite differences in our DFT code, 2 runs (71 atoms): 389 to 528 s each on 16 vCPUs (Intel Xeon)."]}